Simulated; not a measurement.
{"formula": "CsCuFeF6", "space_group": "P-1", "property": "relaxed structure and formation energy", "method": {"name": "r²SCAN+U (U = 3 eV on Cu and 2.5 eV on Fe)", "program": "dft", "known_error": "On oxides, oxysalts and halides of mono- and divalent Cu in our tests, each left out of the fit of its elements' energies, it missed measured formation enthalpies by 0.02 eV per atom on average. Its competing phases and elements may have used any of our builds. Put on one zero, their energies agreed within 0.13 meV per atom in nine of ten, but about one magnetic run in fifty ended in another state."}, "notes": ["A learned potential took the relaxation's first steps, and DFT finished it. No distortion of lower symmetry was looked for, except any that an order of spins or orbitals brings, so the crystal may be unstable against one.", "The hull is built from a list of measured and predicted phases of these elements, in the same method. Most of those were relaxed by a learned potential and then loosely by DFT, which in a few left the potential's cell as it was.", "The energies of the metals with a U, and of O₂, F₂ and Cl₂, each have a shift that is fitted to measured formation enthalpies.", "In our tests on fluorides of Cr and Co, the method favoured the metal's higher valence by about 0.2 eV per metal atom, which bears on the energy above the hull.", "A label such as Cu1 counts that element's sites, in the structure's order.", "The formation energy is relative to bcc Cs, Cu's fitted energy, Fe's fitted energy and F₂'s fitted energy.", "Its gap is called direct or indirect in the zone of the magnetic cell, which is twice as large as the crystal's primitive cell and folds its bands.", "In our tests on five chlorides and bromides, the gap in r²SCAN with a U was up to 1.5 eV too narrow. We have tested no fluoride, whose gap may be several eV too narrow.", "r²SCAN+U can choose the wrong magnetic order, or give one to a crystal that really has none.", "Where Cu is beyond divalent, the gap and the moments can be false: r²SCAN with a U gave both to LaCuO₃, whose films are paramagnetic metals (Wang et al., arXiv:2504.07369, 2025).", "With a U, an order of the d orbitals can distort a crystal far more than it really does."], "caution": "Some of these results are doubtful; see the notes after them.", "structure": {"cell": {"a": 7.094, "b": 7.315, "c": 7.435, "alpha": 91.76, "beta": 118.18, "gamma": 118.63}, "sites": [["Cs", "2i", 0.2495, 0.6331, 0.3645], ["Cu", "1a", 0, 0, 0], ["Cu", "1d", 0.5, 0, 0], ["Fe", "1b", 0, 0, 0.5], ["Fe", "1e", 0.5, 0.5, 0], ["F", "2i", 0.1425, 0.0784, 0.3276], ["F", "2i", 0.2395, 0.9243, 0.6591], ["F", "2i", 0.2498, 0.9371, 0.0635], ["F", "2i", 0.2523, 0.3334, 0.0675], ["F", "2i", 0.2527, 0.3113, 0.6947], ["F", "2i", 0.3647, 0.6805, 0.9315]], "relaxed_in": "r²SCAN+U (U = 3 eV on Cu and 2.5 eV on Fe)", "before_relaxation": {"source": "a calculated one from the Materials Project", "space_group": "Imma", "cell": {"a": 7.312, "b": 7.534, "c": 10.627}, "sites": [["Cs", "4e", 0, 0.25, 0.6225], ["Cu", "4c", 0.25, 0.25, 0.25], ["Fe", "4a", 0, 0, 0], ["F", "4e", 0, 0.25, 0.3178], ["F", "4e", 0, 0.25, 0.9348], ["F", "16j", 0.1919, 0.0504, 0.1212]]}}, "values": {"formation_energy_eV_per_atom": -2.539, "energy_above_hull_meV_per_atom": 0, "band_gap_eV": 2.7, "gap_is_direct": true, "least_direct_gap_eV": 2.7, "density_g_per_cm3": 4.32, "volume_Å3_per_atom": 15.64, "magnetic_order": "antiferromagnetic", "kind_of_order_is_decided_in_this_method": true, "net_moment_μB_per_formula_unit": 0.0, "dimensions_of_bonding": 3, "is_polar": false, "nearest_neighbours_Å": {"Cu–F": 1.89, "Fe–F": 1.91, "Cs–F": 3.06}, "neighbours": {"Cs": "16 F at 3.06 to 3.85 Å [2 more F at 3.87 to 3.92 Å]", "Cu1 and Cu2": "6 F at 1.89 to 2.16 Å [CuF₆ octahedron, uneven bonds, angles 86 to 94°]", "Fe1 and Fe2": "6 F at 1.91 to 1.98 Å [FeF₆ octahedron]", "F1 and F6": "1 Fe at 1.93 Å, 1 Cu at 1.99 to 2.08 Å (Fe–F–Cu 136 to 138°) and 1 Cs at 3.15 to 3.18 Å", "F2 and F4": "1 Fe at 1.91 Å, 1 Cu at 2.07 to 2.16 Å (Fe–F–Cu 133 to 135°) and 2 Cs (1 at 3.06 to 3.08 and 1 at 3.61 to 3.62 Å)", "F3": "2 Cu at 1.89 and 1.90 Å (139° apart) and 1 Cs at 3.20 Å", "F5": "2 Fe at 1.97 and 1.98 Å (144° apart) and 3 Cs (1 at 3.45 and 2 at 3.60 Å)"}, "shortest_distances_of_other_pairs_Å": {"Cu–Cu": 3.55, "Cu–Fe": 3.66, "Fe–Fe": 3.75}, "lowest_mixture_of_other_formulas": [{"formula": "CsFeF4", "space_group": "P4/nmm", "share_of_atoms": 0.667, "formation_energy_eV_per_atom": -2.847, "structure_is_from": "the Materials Project"}, {"formula": "CuF2", "space_group": "P2_1/c", "share_of_atoms": 0.333, "formation_energy_eV_per_atom": -1.878, "structure_is_from": "the Materials Project"}], "energy_above_that_mixture_meV_per_atom": -15}, "notes_on_the_results": {"notes": ["The crystal's relaxation began in space group Imma with 18 atoms in the primitive cell, and didn't keep that symmetry.", "Through its 6 F, each Cu shares corners with 2 Cu (Cu–F–Cu 139°) and 4 Fe. Through its 6 F, each Fe shares corners with 4 Cu and 2 Fe (Fe–F–Fe 144°). That count leaves out Cs.", "Another structure of this formula, one from the Materials Project in space group Imma, lies 1 meV per atom above the crystal, which counts as a tie, and has nearly the same volume.", "Occupations of the d shells' natural orbitals, out of 1 for each spin, with U = 3 eV on Cu and 2.5 eV on Fe: Cu2, majority 1.00 × 2, 0.99 × 3 and minority 1.00 × 2, 0.99 × 2, 0.19; Cu1, majority 1.00, 0.99 × 4 and minority 1.00 × 3, 0.99, 0.18; Fe1, majority 0.99 × 5 and minority 0.22, 0.18, 0.09, 0.08, 0.07; Fe2, majority 0.99 × 5 and minority 0.22, 0.19, 0.09, 0.08, 0.07.", "The electrons with a U may settle in several states, and this is the lowest that a search found in this cell. The orbitals with a U have less symmetry than the starting structure, and the atoms were free to follow."]}, "run_times": {"relaxation_and_ground_state": ["r²SCAN+U single point, 10 runs (18 atoms): from 8 s (45 k-points, light settings) to 34 s (45 k-points, spin-polarised, light settings) on 4 vCPUs (Intel Xeon), summing to 2.9 min.", "r²SCAN+U single point, 19 runs (spin-polarised): from 11 s (36 atoms, 12 k-points, light settings) to 65 s (72 atoms, 12 k-points, light settings) on 16 vCPUs, summing to 8.6 min.", "r²SCAN+U search for the lowest filling of the orbitals, 3 runs (spin-polarised, light settings): from 19 s (36 atoms, 4 k-points) to 5.6 min (18 atoms, 12 k-points) on 4 vCPUs, summing to 7.2 min.", "r²SCAN+U relaxation, 3 runs (spin-polarised): from 10 s (18 atoms, 45 k-points, 4 steps) to 72 s (36 atoms, 18 k-points, 7 steps) on 16 vCPUs (Intel Xeon), summing to 2.5 min.", "r²SCAN+U single point with band energies, 2 runs (36 atoms, 75 k-points, spin-polarised): 91 s (bands at 47 k-points) and 2.8 min (bands at 90 k-points) on 16 vCPUs (AMD EPYC).", "Together these used 4.8 vCPU-hours."]}}